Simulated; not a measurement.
{"material": "amorphous SiO₂/largely crystalline HfO₂ with an oxide layer of 75% Mo and 25% In", "family": "dipole layers between amorphous silica and largely crystalline hafnia", "design": {"dopant": "Mo", "codopant": "In", "share": 25}, "added_cations_1e14_per_cm2": {"In": 1.81, "Mo": 5.44}, "method": "Learned potentials made this structure. NEP89 quenched the two films, and PET-MAD relaxed them, and then, with every mass set to 25 u, melted the middle of the stack at 5000 K, held it at 3200 K for 4.5 ps, cooled it to 1400 K in 9 ps and then to 100 K, and relaxed it. r²SCAN at 500 eV (PAW, Γ point, dipole correction) then relaxed it for up to 12 steps, towards 0.12 eV/Å. Atoms tagged 0 stayed where the potentials put them, and those tagged 2 moved as one body. The undoped stacks' and crystalline oxides' values were calculated beforehand in the DFT code, with the same PAW files. A threshold shift is the vacuum step of a blank, which is the same stack with a layer of HfO₂, less this stack's.", "check_against_measurements": "This method missed its check: for six elements, differences between mean shifts were 0.32 V off, where 0.25 was allowed and predicting no change gives 0.44. That supports a large change's direction, and not its size. The other quantities are unchecked. No measured shift was compared for In. No measured shift was compared for Mo.", "limits": "There is no silicon channel, gate metal or fixed charge, and the layer was put at the interface by hand. The potentials have no explicit long-range electrostatics. PET-MAD's energies favour large dipoles more than r²SCAN's do, so it probably exaggerates differences between layers. The slab's free faces can set its gap. The melt's height is fixed by an assumed volume for each oxide, which the added thickness mostly repeats.", "note": "This is one small glass. Its step scatters from glass to glass by 0.6 to 1.2 V, depending on the layer, so only the mean of many is a prediction. A state's shares are as the DFT code divides it among the atoms, and another division would give other shares.", "zero_of_the_shifts": "The blank only adds HfO₂ to HfO₂, which should shift nothing, yet its vacuum step lies 0.26 ± 0.05 V from that of the stack with no layer, for an unknown cause. So the zero of these shifts is unsure by about that much, and those from the blank were mostly more negative than the measured ones.", "threshold_shift_of_all_cells_V": {"mean": -0.289, "standard_error": 0.073, "cells": 125, "mean_from_the_stack_with_no_layer": -0.028}, "r2SCAN": {"vacuum_step_hafnia_less_silica_eV": 0.061, "slab_gap_eV": 1.569, "highest_filled_state_shares": {"O": 0.95, "Si": 0.0, "Hf": 0.05, "Mo": 0.0, "In": 0.0}, "lowest_empty_state_shares": {"O": 0.4, "Si": 0.01, "Hf": 0.01, "Mo": 0.58, "In": 0.0}, "threshold_shift_V": -0.795, "largest_force_left_eV_per_angstrom": 1.602, "dopants": {"In": {"effective_coordination_number": 4.81, "oxygen_bond_angstrom": 2.108, "share_of_its_oxygens_on_Si": 0.4, "share_of_its_oxygens_on_Hf": 0.1}, "Mo": {"effective_coordination_number": 4.15, "oxygen_bond_angstrom": 1.81, "share_of_its_oxygens_on_Si": 0.07, "share_of_its_oxygens_on_Hf": 0.56}}, "Si_O_Si_bridges": 44, "oxygens_on_one_Si": 7, "O_O_bonds": 0}, "structure_from_the_learned_potentials": {"cell_angstrom": [10.5, 10.5, 31.0], "elements": "O O Si O O O O O O O Si O O O Si Si O O Si Si O O Si Si O O Si O Si Si O Si Si Si Si Si O Si Si O Si O Si O O O O O Si O O O O O O Si O O O O O O O Si O O Si O O O O O O Hf Hf Hf O O O Hf O O O O O Hf O O O Hf Hf Hf O O O Hf O O O O O Hf O O O O O O O Hf O O O O Hf O Hf O O Hf Hf O O O Hf O O O O O Hf O Hf Hf Hf Hf O Hf O O O Hf O Hf O O O O O Mo In Mo In O O Mo O O O O Mo O O Mo O O O Mo O O O O O", "tags": "10100010110100101111011010000011100011111111101011110000100000100001011122112221211122111112122221211212212122121111121221112222222111121112222111111111111111111111111111111", "positions_angstrom": [[8.433, 8.837, 10.31], [10.096, 2.97, 6.39], [1.088, 9.748, 11.454], [10.276, 7.886, 8.513], [8.275, 9.634, 7.87], [0.673, 5.413, 7.632], [8.24, 4.564, 10.79], [6.567, 9.819, 5.725], [1.128, 6.211, 10.044], [0.837, 0.757, 12.042], [7.968, 6.648, 6.739], [6.728, 3.381, 15.609], [10.433, 0.871, 7.935], [6.603, 4.826, 8.731], [6.341, 7.145, 12.347], [10.237, 1.318, 6.38], [4.544, 3.224, 13.599], [9.395, 2.067, 13.285], [8.061, 1.444, 12.234], [2.195, 5.53, 11.038], [8.426, 7.992, 5.883], [3.993, 1.99, 11.431], [5.221, 2.782, 12.188], [3.906, 7.888, 8.289], [3.4, 6.57, 11.325], [9.047, 0.356, 5.756], [1.273, 0.52, 8.766], [5.052, 3.951, 6.91], [8.095, 9.594, 6.257], [8.754, 8.41, 8.822], [5.708, 3.949, 11.167], [3.788, 8.153, 11.294], [3.233, 2.6, 10.108], [2.573, 0.771, 6.226], [4.541, 2.48, 7.36], [5.128, 10.182, 6.39], [2.528, 9.082, 11.807], [0.443, 2.261, 12.47], [8.741, 8.926, 11.884], [7.798, 7.864, 12.63], [6.714, 4.96, 10.358], [6.057, 6.065, 13.456], [9.492, 1.772, 15.04], [2.764, 4.122, 10.472], [3.184, 5.144, 14.871], [2.347, 10.496, 7.661], [6.57, 1.916, 12.554], [4.578, 6.407, 8.14], [9.253, 3.396, 10.34], [0.096, 3.293, 11.269], [5.133, 8.28, 12.194], [8.525, 1.974, 10.771], [7.896, 7.128, 8.308], [5.435, 1.147, 7.072], [3.135, 2.264, 6.564], [9.962, 4.317, 7.352], [8.262, 10.383, 12.409], [4.354, 2.448, 8.967], [2.32, 7.533, 8.05], [6.473, 6.124, 6.382], [8.878, 5.3, 6.629], [1.109, 0.936, 5.545], [4.084, 8.547, 9.755], [0.96, 6.769, 8.526], [9.624, 3.639, 8.799], [4.681, 8.892, 7.276], [5.628, 5.337, 7.533], [1.925, 1.772, 9.604], [3.78, 10.468, 5.466], [10.373, 8.808, 11.998], [1.348, 2.879, 13.594], [0.954, 9.886, 9.854], [5.736, 5.715, 23.523], [6.99, 2.213, 25.104], [8.989, 3.759, 19.952], [5.722, 2.074, 21.359], [8.459, 5.717, 23.71], [5.736, 2.213, 23.522], [5.698, 0.464, 25.479], [8.637, 9.781, 16.171], [5.697, 7.47, 25.479], [1.65, 9.174, 16.738], [9.671, 9.163, 19.852], [4.204, 1.66, 16.209], [0.444, 3.965, 25.471], [9.575, 7.465, 23.998], [2.489, 5.491, 20.678], [7.085, 8.598, 15.843], [5.057, 3.964, 21.783], [0.476, 2.569, 17.84], [8.41, 0.441, 20.189], [6.993, 9.212, 25.104], [9.952, 4.272, 21.644], [3.211, 2.216, 23.719], [5.739, 9.21, 23.521], [9.573, 3.965, 23.996], [0.444, 0.464, 25.472], [4.509, 7.309, 21.908], [8.46, 9.214, 23.711], [7.974, 3.646, 18.035], [7.492, 2.439, 20.428], [4.323, 7.468, 24.009], [9.748, 7.468, 21.888], [8.14, 7.463, 25.528], [2.885, 3.965, 25.531], [4.456, 1.813, 19.695], [5.697, 3.967, 25.48], [1.521, 9.712, 19.493], [8.138, 3.965, 25.523], [1.736, 9.214, 25.104], [7.711, 5.387, 20.432], [0.443, 7.465, 25.472], [2.494, 7.292, 18.631], [2.105, 2.877, 16.627], [5.967, 5.756, 21.431], [8.166, 0.672, 17.615], [0.577, 5.963, 21.363], [0.487, 5.709, 23.515], [1.82, 7.741, 21.312], [1.737, 5.713, 25.103], [6.992, 5.715, 25.104], [0.132, 4.159, 18.779], [4.481, 0.448, 21.86], [9.638, 8.581, 17.278], [9.574, 0.466, 23.998], [3.208, 9.218, 23.719], [2.884, 0.466, 25.534], [3.209, 5.717, 23.717], [0.483, 2.213, 23.517], [8.14, 0.464, 25.526], [4.325, 0.466, 24.01], [9.555, 0.294, 21.828], [8.358, 7.514, 20.142], [0.564, 9.469, 21.448], [5.783, 9.186, 21.365], [4.325, 3.968, 24.007], [9.785, 1.819, 19.361], [0.596, 8.262, 18.532], [6.908, 0.39, 21.601], [0.486, 9.21, 23.517], [8.457, 2.214, 23.71], [1.738, 2.215, 25.103], [2.883, 7.465, 25.532], [3.052, 0.325, 20.247], [5.03, 8.537, 17.719], [7.435, 7.036, 18.304], [4.075, 4.052, 17.923], [2.227, 1.7, 18.753], [4.899, 6.248, 19.719], [7.375, 2.402, 16.972], [5.372, 4.766, 14.821], [1.768, 5.966, 14.248], [2.871, 2.226, 14.761], [0.054, 0.668, 15.604], [10.014, 9.023, 14.637], [3.798, 2.401, 17.843], [8.02, 1.109, 15.158], [4.068, 9.022, 20.158], [9.618, 2.914, 16.149], [0.458, 5.561, 15.208], [6.234, 7.546, 17.091], [1.856, 0.409, 21.733], [1.986, 7.784, 14.378], [3.327, 7.028, 20.172], [7.176, 9.24, 19.813], [6.428, 6.459, 10.858], [2.293, 0.115, 14.347], [1.214, 9.425, 15.083], [5.896, 1.999, 17.784], [10.279, 6.668, 19.556], [7.016, 7.537, 21.658], [1.441, 5.446, 12.495], [5.481, 6.122, 16.359]]}, "structure_after_r2SCAN": {"cell_angstrom": [10.5, 10.5, 31.0], "elements": "O O Si O O O O O O O Si O O O Si Si O O Si Si O O Si Si O O Si O Si Si O Si Si Si Si Si O Si Si O Si O Si O O O O O Si O O O O O O Si O O O O O O O Si O O Si O O O O O O Hf Hf Hf O O O Hf O O O O O Hf O O O Hf Hf Hf O O O Hf O O O O O Hf O O O O O O O Hf O O O O Hf O Hf O O Hf Hf O O O Hf O O O O O Hf O Hf Hf Hf Hf O Hf O O O Hf O Hf O O O O O Mo In Mo In O O Mo O O O O Mo O O Mo O O O Mo O O O O O", "tags": "10100010110100101111011010000011100011111111101011110000100000100001011122112221211122111112122221211212212122121111121221112222222111121112222111111111111111111111111111111", "positions_angstrom": [[8.475, 8.771, 10.324], [10.096, 2.97, 6.39], [1.059, 9.789, 11.503], [10.276, 7.886, 8.513], [8.275, 9.634, 7.87], [0.673, 5.413, 7.632], [8.248, 4.642, 10.772], [6.567, 9.819, 5.725], [1.12, 6.214, 10.037], [0.804, 0.797, 12.083], [7.968, 6.648, 6.739], [6.582, 3.314, 15.488], [10.433, 0.871, 7.935], [6.603, 4.826, 8.731], [6.299, 7.178, 12.379], [10.237, 1.318, 6.38], [4.427, 3.273, 13.527], [9.288, 2.197, 13.23], [7.991, 1.504, 12.203], [2.17, 5.522, 11.045], [8.426, 7.992, 5.883], [3.977, 1.97, 11.392], [5.153, 2.804, 12.191], [3.906, 7.888, 8.289], [3.368, 6.566, 11.325], [9.047, 0.356, 5.756], [1.273, 0.52, 8.766], [5.052, 3.951, 6.91], [8.095, 9.594, 6.257], [8.754, 8.41, 8.822], [5.703, 3.948, 11.145], [3.748, 8.154, 11.303], [3.222, 2.601, 10.103], [2.573, 0.771, 6.226], [4.541, 2.48, 7.36], [5.128, 10.182, 6.39], [2.489, 9.079, 11.812], [0.389, 2.311, 12.484], [8.716, 8.958, 11.901], [7.748, 7.925, 12.662], [6.696, 4.978, 10.371], [6.012, 6.145, 13.533], [9.286, 1.659, 14.967], [2.747, 4.128, 10.458], [2.99, 5.248, 14.934], [2.347, 10.496, 7.661], [6.496, 1.918, 12.547], [4.578, 6.407, 8.14], [9.22, 3.434, 10.337], [0.066, 3.308, 11.246], [5.087, 8.297, 12.199], [8.43, 2.055, 10.734], [7.896, 7.128, 8.308], [5.435, 1.147, 7.072], [3.135, 2.264, 6.564], [9.962, 4.317, 7.352], [8.246, 10.447, 12.252], [4.354, 2.448, 8.967], [2.32, 7.533, 8.05], [6.473, 6.124, 6.382], [8.878, 5.3, 6.629], [1.109, 0.936, 5.545], [4.063, 8.542, 9.758], [0.96, 6.769, 8.526], [9.624, 3.639, 8.799], [4.681, 8.892, 7.276], [5.628, 5.337, 7.533], [1.914, 1.79, 9.571], [3.78, 10.468, 5.466], [10.349, 8.871, 12.124], [1.408, 2.935, 13.509], [0.926, 9.921, 9.892], [5.058, 6.003, 23.71], [6.313, 2.501, 25.292], [8.332, 4.071, 20.098], [5.099, 2.358, 21.551], [7.781, 6.005, 23.897], [5.059, 2.502, 23.71], [5.021, 0.752, 25.666], [7.832, 9.808, 16.19], [5.019, 7.758, 25.666], [1.073, 9.193, 16.856], [9.037, 9.43, 20.088], [3.714, 1.898, 16.519], [-0.234, 4.254, 25.658], [8.898, 7.754, 24.185], [1.846, 5.755, 20.911], [6.393, 8.49, 15.909], [4.416, 4.231, 21.943], [-0.07, 2.814, 18.095], [7.777, 0.698, 20.465], [6.315, 9.5, 25.292], [9.272, 4.557, 21.799], [2.534, 2.504, 23.906], [5.062, 9.498, 23.708], [8.896, 4.253, 24.184], [-0.233, 0.753, 25.659], [3.845, 7.6, 22.084], [7.783, 9.502, 23.898], [7.786, 4.06, 17.996], [6.869, 2.717, 20.554], [3.645, 7.756, 24.196], [9.081, 7.725, 22.071], [7.463, 7.752, 25.715], [2.208, 4.254, 25.718], [3.922, 2.019, 19.783], [5.02, 4.256, 25.667], [0.886, 9.989, 19.629], [7.46, 4.254, 25.71], [1.058, 9.502, 25.292], [7.042, 5.647, 20.581], [-0.234, 7.753, 25.659], [1.784, 7.512, 18.848], [1.566, 3.053, 16.834], [5.301, 6.031, 21.625], [7.13, 0.904, 17.328], [-0.073, 6.225, 21.558], [-0.191, 5.998, 23.702], [1.159, 8.024, 21.494], [1.059, 6.001, 25.29], [6.315, 6.004, 25.291], [-0.354, 4.36, 19.122], [3.842, 0.753, 22.01], [8.963, 9.041, 17.507], [8.896, 0.754, 24.186], [2.531, 9.506, 23.906], [2.207, 0.754, 25.721], [2.532, 6.005, 23.904], [-0.194, 2.501, 23.704], [7.462, 0.752, 25.713], [3.647, 0.754, 24.197], [8.954, 0.613, 22.023], [7.709, 7.794, 20.373], [-0.049, 9.736, 21.66], [5.124, 9.471, 21.565], [3.648, 4.256, 24.195], [9.017, 1.966, 19.316], [-0.078, 8.546, 18.729], [6.276, 0.692, 21.85], [-0.192, 9.499, 23.704], [7.779, 2.503, 23.898], [1.06, 2.503, 25.29], [2.206, 7.754, 25.719], [2.435, 0.573, 20.397], [4.148, 8.095, 17.546], [6.742, 7.352, 18.515], [3.196, 4.429, 18.27], [1.638, 1.967, 18.974], [4.237, 6.496, 19.911], [6.869, 2.783, 17.142], [5.157, 4.727, 14.696], [1.488, 5.807, 14.266], [2.182, 1.861, 15.13], [0.224, 0.885, 15.037], [9.598, 9.057, 14.981], [3.214, 2.764, 18.087], [8.021, 0.742, 14.778], [3.468, 9.288, 20.282], [9.24, 2.615, 16.238], [0.174, 5.172, 15.096], [5.607, 7.364, 17.145], [1.258, 0.649, 21.903], [1.445, 7.617, 14.492], [2.666, 7.274, 20.365], [6.547, 9.542, 20.043], [6.407, 6.472, 10.895], [2.287, -0.246, 14.507], [0.862, 9.339, 15.152], [5.314, 3.032, 17.946], [9.597, 6.923, 19.726], [6.351, 7.804, 21.853], [1.361, 5.432, 12.458], [5.424, 5.638, 16.557]]}, "run_times": ["melt and quench of 2 cells with the learned potential PET-MAD, 64 runs (173 atoms): 3,303 to 6,552 s each on 4 vCPUs (AMD EPYC).", "r²SCAN relaxation, 128 runs (173 atoms): 122 to 1,024 s each on 16 vCPUs (AMD EPYC, Intel Xeon).", "HSE06 single point, 3 runs (173 atoms): 577 to 1,211 s each on 16 vCPUs (AMD EPYC, Intel Xeon)."]}